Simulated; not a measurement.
{"property": "adsorption energy", "adsorbate": "NO", "adsorbate_name": "nitric oxide", "adsorbate_formula": "NO", "surface": "θ-TaN(0001), with a full layer of NH in the places of the next N", "series": ["Adsorption of light diatomic gases on θ-TaN(0001), with a full layer of NH in the places of the next N, changing the molecule", "Adsorption of NO on NHx-ended nitrides, changing the nitride"], "definition": "The energy of the slab with one adsorbate, less those of the relaxed clean slab and the free adsorbate, so that a negative one means binding. It has no zero-point, thermal or spin–orbit term.", "method": "Plane-wave PAW DFT, with a dipole correction and Gaussian smearing of 0.2 eV, extrapolated to none. r²SCAN+rVV10 relaxed the slabs at a cutoff of 570 eV with a shifted 2×2 mesh, and their energies are single points with a shifted 3×3 mesh. rev-vdW-DF2, vdW-DF2 and RPBE each relaxed the lowest structure and its references again, with no search of its own (so a looser form may be lower in it) and with the slab scaled to its own lattice, at 510 eV (570 for vdW-DF2). The free adsorbate is in a box, at Γ with 0.01 eV of smearing. The DFT code's cutoffs are the middle of a smooth edge, and its single points have its search for lower electronic states. Its runs with the adsorbate are spin-polarised, with a free moment.", "slab": "The slab was cut from the bulk crystal, with 7 atomic layers, and Ta outermost on both sides. The lowest 3 are held at the bulk's places. Its cell has 48 Ta, 48 N and 12 H, and one adsorbate on one side, which is 1.12 per nm².", "search": "The learned potential PET-MAD with D3 and another learned potential proposed poses from 208 starts and 24 further moves. DFT took a few steps in 11 trials, and went on to relax 4. The search was for the whole molecule, and didn't look for its reactions, whose products may lie much lower. Starts were put in contact, so a barrier may lie between the gas and a structure here.", "known_errors": "This sort of face wasn't checked against measurements. On others r²SCAN+rVV10 mostly bound small adsorbates too strongly, with mean errors of 23% for atoms, radicals and CO on bare metals, 31% for other molecules there and 41% on bare conducting compounds. Against the RPA on its own structures, on Cu, Ru, Mo and TiN, r²SCAN+rVV10 bound molecules more strongly by 0.42 eV on average (44%, in 38 cases), and atoms and radicals by 0.45 eV (12%, in 17). rev-vdW-DF2 did so by 21% and 13%. In 70 random cases, two searches that were at least as thorough as this one differed by over 0.05 eV in five (by up to 1.2 eV, or about 50%), and in a sixth only one of them found a minimum with the molecule whole. So a lower structure is missed in a few per cent or more. In 25 cases, 1.3 to 2 times the area moved the energy by 0.02 eV on average (1%), and 0.19 at most. On ten metallic faces two more held layers moved CO's and O's energies by 0.06 eV on average (2%), and by 0.13 at most.", "notes": ["θ-TaN has the structure of WC, and isn't the usual hexagonal phase, ε. Barrier films are mostly cubic or amorphous. The full, ordered layer is an idealised ending."], "adsorption_energy_eV": {"r²SCAN+rVV10": -0.62, "rev-vdW-DF2": -0.6, "vdW-DF2": 0.03, "RPBE": 0.05}, "agreement": "The functionals disagree on the sign, which is negative only in r²SCAN+rVV10 and rev-vdW-DF2. They span 0.67 eV, or 108% of r²SCAN+rVV10's value.", "in_r²SCAN+rVV10": {"geometry": {"about": "A bond here is a distance within 0.4 Å of the sum of two covalent radii, or 0.3 Å with H.", "binding": "Its N is bonded to 1 N of the surface. It accepts 1 hydrogen bond. Within the slab 1 N–H bond opened and 1 N–H bond formed.", "bonds_to_the_surface": {"adsorbate N to surface N (which had bonds to 1 H and 3 Ta)": {"ang": [1.33], "bond_index_ICOBI": [1.29]}}, "hydrogen_bonds_ang": [{"surface N–H···O": 1.65}], "height_of_its_lowest_N_over_the_outermost_N_ang": 1.33, "its_most_changed_bonds_free_and_adsorbed_ang": {"N–O": [[1.146, 1.253]]}, "largest_move_in_the_slab_but_for_H_ang": {"N": 0.21}, "shortest_distance_to_its_periodic_images_ang": 9.27}, "parts_of_the_energy_eV": {"straining_the_slab": 1.65, "straining_the_adsorbate": 0.46, "joining_the_two_in_those_shapes": -2.73}, "rVV10's_term_within_the_whole_eV": -0.19, "bader_charges_e": {"net_on_the_adsorbate's_atoms": -0.36, "at_its_closest_bonds_before_and_after": {"adsorbate N": [0.45, 0.24], "surface N (which had bonds to 1 H and 3 Ta)": [-1.43, -0.98]}}, "dipole_of_the_free_adsorbate_debye": 0.18, "work_function_clean_and_covered_eV": [2.97, 3.85], "moments_muB": {"free_adsorbate": 1.0, "clean_slab": 0.0, "slab_with_the_adsorbate": 0.11, "of_which_on_the_adsorbate_by_hirshfeld": 0.0, "largest_on_an_atom_of_the_slab": {"Ta": -0.19}}, "vibrations": {"about": "Harmonic and unscaled. The slab is fixed but for atoms bonded to the adsorbate (unless 6.5 or more times as heavy as their partner), so some modes are partly the slab's. The zero-point change is with all of it fixed. The adsorbed list has only modes with over 12% of their kinetic energy on the adsorbate. Modes against the surface are rough, and those under 100 cm⁻¹ aren't listed.", "free_per_cm": [1957], "adsorbed_per_cm": [1306, 1092, 843, 465, 319, 248, 188, 104], "change_of_zero_point_energy_on_adsorption_eV": 0.08}, "other_relaxed_structures": [{"binding": "No atom of it is within bonding distance of the surface. It accepts 3 hydrogen bonds.", "moment_muB": 1.3, "energy_from_the_same_zero_eV": -0.42}, {"binding": "No atom of it is within bonding distance of the surface. It accepts 1 hydrogen bond.", "moment_muB": 0.85, "energy_from_the_same_zero_eV": -0.42}], "structure": {"about": "In Å, from the slab's nearest atom, with z along the outward normal.", "cell_ang": [[10.15, 0.0, 0.0], [-5.075, 8.79, 0.0], [0.0, 0.0, 28.0]], "adsorbate": ["N -0.04 -0.33 1.29", "O -0.95 0.20 1.96"], "nearest_atoms_of_the_slab": ["N 0.00 0.00 0.00", "H -1.94 0.95 0.87", "H -2.54 -1.51 0.96", "H -0.02 -2.93 0.94", "N -2.59 1.33 0.13", "H 2.43 -1.49 0.94", "Ta -0.88 -1.53 -1.29", "N -0.03 -3.00 -0.07", "H -0.02 2.88 0.95", "H 2.48 1.38 0.95", "N -2.56 -1.53 -0.06", "H -3.22 1.91 0.70", "N 2.50 -1.53 -0.07", "Ta 1.67 -0.07 -1.31", "Ta -0.89 1.42 -1.30", "N 2.51 1.40 -0.07", "N -0.02 2.88 -0.06"]}}, "as_the_other_functionals_relaxed_it": {"rev-vdW-DF2": {"lattice_longer_by_percent": 0.3, "bond_from_its_N_to_N_ang": 1.34}, "vdW-DF2": {"lattice_longer_by_percent": 2.7, "bond_from_its_N_to_N_ang": 1.36}, "RPBE": {"lattice_longer_by_percent": 1.2, "bond_from_its_N_to_N_ang": 1.35}}, "orbital_levels_from_the_vacuum_eV": {"about": "An empty level within 1.2 eV of the vacuum is left out.", "r²SCAN+rVV10": {"free_adsorbate": {"highest_filled": -4.91, "lowest_empty": -3.91}}}, "runs_below": "They are those on the slab with its adsorbate, and any that ran out of memory. The references' had like inputs, and are left out with their warnings. The first steps were stopped after six on purpose, which the DFT code can call a failure.", "run_times": ["relaxations with a learned potential, and not DFT (110 atoms): 23 s on one shared H100.", "search for poses with the learned potential PET-MAD-S 1.6.0 and D3 (110 atoms): 806 s on 16 vCPUs (AMD EPYC).", "r²SCAN+rVV10 first steps from several poses in the DFT code, 3 runs (110 atoms): 5,166 to 10,491 s each on 8 vCPUs (AMD EPYC, Intel Xeon).", "r²SCAN+rVV10 relaxation, 5 runs (110 atoms): 2,103 to 6,020 s each on 8 vCPUs (Intel Xeon).", "run in the DFT code that needed more memory, 3 runs: 295 to 1,082 s each on 8 vCPUs (AMD EPYC, Intel Xeon).", "r²SCAN+rVV10 forces at displaced structures, for vibrations, in the DFT code (110 atoms): 4,513 s on 16 vCPUs (Intel Xeon).", "run in the DFT code that needed more memory, 2 runs: 3,448 to 7,741 s each on 16 vCPUs (AMD EPYC, Intel Xeon).", "r²SCAN+rVV10 single point (110 atoms): 2,428 s on 32 vCPUs (AMD EPYC).", "r²SCAN+rVV10 single point, 2 runs (110 atoms): 8,562 to 14,100 s each on 16 vCPUs (Intel Xeon).", "rev-vdW-DF2 relaxation (110 atoms): 519 s on 8 vCPUs (Intel Xeon).", "rev-vdW-DF2 single point (110 atoms): 180 s on 8 vCPUs (Intel Xeon).", "vdW-DF2 relaxation (110 atoms): 350 s on 16 vCPUs (Intel Xeon).", "vdW-DF2 single point (110 atoms): 156 s on 8 vCPUs (Intel Xeon).", "RPBE relaxation (110 atoms): 544 s on 8 vCPUs (Intel Xeon).", "RPBE single point (110 atoms): 154 s on 8 vCPUs (Intel Xeon)."]}